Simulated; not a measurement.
{"formula": "CoRhGe", "space_group": "P4/nmm", "property": "magnetic moments under pressure", "method": {"name": "r²SCAN, from cells of slightly less and more volume with the shape and atoms relaxed, at 0 K", "program": "dft", "known_error": "In our tests of r²SCAN on three strongly magnetic metals, the net moment's fall with pressure was within 12% of the measured one in two of them, but three times too small in YFe₂, and in 29 crystals whose d ln m/d ln V was 1 or more, another meta-GGA found no magnetic order in half, and typically differed by a factor of two in the rest."}, "notes": ["The remaining notes are on the crystal's structure and ground state.", "r²SCAN puts the magnetic metals Cr, Fe and Co too low in energy beside many of their compounds, so one that has been made can seem unstable, most of all where that element is among its competing phases.", "r²SCAN can give a metal moments that are too large, or that the real one lacks, and can choose the wrong order."], "caution": "The crystal's structure or ground state is in some doubt; see the notes after the results.", "values": {"log_moment_slope_with_log_volume": 0.48, "hydrostatic_bulk_modulus_GPa": 196}, "structure": {"origin_choice": 2, "cell": {"a": 3.537, "c": 6.373}, "sites": [["Co", "2a", 0.75, 0.25, 0], ["Rh", "2c", 0.25, 0.25, 0.3493], ["Ge", "2c", 0.25, 0.25, 0.73]], "relaxed_in": "r²SCAN", "starting_structure": "a calculated one from the Alexandria database"}, "ground_state": {"method": "r²SCAN", "program": "dft", "energy_above_hull_meV_per_atom": 104, "magnetic_order": "ferromagnetic", "kind_of_order_is_decided_in_this_method": false}, "notes_on_the_results": {"notes": ["With 2% less and more volume (steps of 0.02 in ln V), and the shape and atoms relaxed, in the same magnetic order, the pressure changes by +4.12 and −3.73 GPa, which is a bulk modulus of 196 GPa. Each 1% of volume changes a by 0.35% and c by 0.30%.", "The integral of the spin density's size, which is 0.64 μB per atom, changes by −0.94% when squeezed and by +0.99% when stretched, so d ln m/d ln V is 0.48. The net moment changes by −0.006 and +0.007 μB per formula unit.", "The remaining notes are on the crystal's structure and ground state.", "The magnetic order is undecided, since an order that lay near or below parallel spins in rougher runs has no final run on this structure.", "A distortion to a lower symmetry strains the crystal by up to 0.5% and shifts atoms by up to 0.06 Å, which is averaged out in the structure that is given."]}, "run_times": {"this_property": ["r²SCAN relaxation in a fixed cell, 7 runs (24 atoms, 288 k-points, spin-polarised): from 2.1 min (1 step) to 4.5 min (5 steps) on 16 vCPUs, summing to 22 min."]}}